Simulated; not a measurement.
{"formula": "CsCuCl3", "space_group": "C2/m", "property": "relaxed structure and formation energy", "method": {"name": "r²SCAN+rVV10", "program": "dft"}, "notes": ["The hull is built from a list of measured and predicted phases of these elements, in the same method. Most of those were relaxed by a learned potential and then loosely by DFT, which in a few left the potential's cell as it was.", "In our tests the cohesive energies of 22 transition metals missed by 0.4 eV per atom on average, and a compound carries its elements' errors in proportion.", "A label such as Cu1 counts that element's sites, in the structure's order.", "The formation energy is relative to bcc Cs, fcc Cu and Cl₂ molecules.", "Without a U, the gap in r²SCAN+rVV10 of a compound with moments on an open d shell can be several times too narrow.", "r²SCAN+rVV10 can choose the wrong magnetic order, or give one to a crystal that really has none."], "values": {"formation_energy_eV_per_atom": -1.473, "energy_above_hull_meV_per_atom": 6, "cohesive_energy_eV_per_atom": 3.24, "band_gap_eV": 0.59, "gap_is_direct": false, "least_direct_gap_eV": 0.61, "density_g_per_cm3": 3.85, "volume_Å3_per_atom": 26.13, "magnetic_order": "ferromagnetic", "kind_of_order_is_decided_in_this_method": true, "net_moment_μB_per_formula_unit": 1.0, "dimensions_of_bonding": 3, "is_polar": false, "nearest_neighbours_Å": {"Cu–Cl": 2.28, "Cs–Cl": 3.54}, "neighbours": {"Cs": "12 Cl at 3.54 to 3.77 Å [CsCl₁₂ anticuboctahedron]", "Cu1": "6 Cl (4 at 2.32 and 2 at 2.71 Å) [CuCl₆ octahedron, uneven bonds, angles 84 to 96°]", "Cu2": "6 Cl (2 at 2.28 and 4 at 2.53 Å) [CuCl₆ octahedron, uneven bonds, angles 81 to 99°]", "Cl1": "2 Cu at 2.28 and 2.71 Å (74° apart) and 4 Cs (2 at 3.54, 1 at 3.60 and 1 at 3.76 Å)", "Cl2": "2 Cu at 2.32 and 2.53 Å (77° apart) and 4 Cs at 3.55 to 3.77 Å"}, "shortest_distances_of_other_pairs_Å": {"Cu–Cu": 3.01}, "lowest_mixture_of_other_formulas": [{"formula": "Cs2CuCl4", "space_group": "Cmce", "share_of_atoms": 0.7, "formation_energy_eV_per_atom": -1.732, "structure_is_by_analogy": true}, {"formula": "CuCl2", "space_group": "C2/m", "share_of_atoms": 0.3, "formation_energy_eV_per_atom": -0.804, "structure_is_from": "the Materials Project"}], "energy_above_that_mixture_meV_per_atom": -19}, "measured": ["Measured on CsCuCl3 (perovskite): optical gap 2.2 eV (film, direct, UV-Vis Tauc plot).", "Measured on CsCuCl3 (hexagonal, P6122): optical gap 2.2 eV (film, 298 K, direct, UV-Vis Tauc plot).", "Measured on CsCuCl3 (P6122): volume 26.94 Å³/atom (diffraction)."], "structure": {"cell": {"a": 12.328, "b": 7.062, "c": 6.015, "beta": 93.5}, "sites": [["Cs", "4i", 0.3326, 0, 0.2472], ["Cu", "2a", 0, 0, 0], ["Cu", "2c", 0, 0, 0.5], ["Cl", "4i", 0.1601, 0, 0.7098], ["Cl", "8j", 0.0768, 0.2328, 0.2321]], "relaxed_in": "r²SCAN+rVV10", "before_relaxation": {"source": "a calculated one from the Materials Project", "space_group": "P6_3mc", "cell": {"a": 7.311, "c": 6.031}, "sites": [["Cs", "2b", "1/3", "2/3", 0], ["Cu", "2a", 0, 0, 0.2314], ["Cl", "6c", 0.1532, 0.8468, 0.4798]]}}, "notes_on_the_results": {"notes": ["DFT reaches this structure both by itself and after a learned potential has taken the relaxation's first steps. No distortion of lower symmetry was looked for, except any that an order of spins or orbitals brings, so the crystal may be unstable against one.", "The crystal's relaxation began in space group P6_3mc with 10 atoms in the primitive cell, and didn't keep that symmetry.", "Through its 6 Cl, each Cu shares faces with 2 Cu. That count leaves out Cs.", "The crystal lies 6 meV per atom above another structure of this formula, a measured one (COD 1539944) in space group P6_122. That structure has a formation energy of −1.479 eV per atom and 26.3 Å³ per atom, and is listed with 30 atoms in its primitive cell. On its own mesh of k-points, that structure's gap is 0.8 eV in r²SCAN+rVV10 (a full calculation may find another magnetic order, and a gap that differs by about 1 eV).", "The Cs₂CuCl₄ in the mixture lies 13 meV per atom below a measured form, which is in space group Pnma (COD 4124510).", "The band gap is indirect, from the zone-boundary point k = (1, 0, 0) to the zone-boundary point k = (1, 0, −0.5). Both edges of the gap belong to the minority spin. The least direct gap within one spin lies at the zone-boundary point k = (1, 0, 0). Here k is in the reciprocal axes of the conventional cell."], "on_the_method": {"known_error": "On compounds with a large volume per atom in our tests, it missed measured formation enthalpies by 0.06 eV per atom and volumes by 1.7% on average. Its competing phases and elements may have used any of our builds. Put on one zero, their energies agreed within 0.13 meV per atom in nine of ten, but about one magnetic run in fifty ended in another state."}}, "run_times": {"relaxation_and_ground_state": ["r²SCAN+rVV10 single point, 9 runs (10 atoms): from 9 s (150 k-points, light settings) to 21 s (4×4×4 k-mesh, spin-polarised) on 4 vCPUs (AMD EPYC), summing to 2.4 min.", "r²SCAN+rVV10 single point, 14 runs (spin-polarised): from 8 s (20 atoms, 75 k-points, light settings) to 84 s (20 atoms, 240 k-points) on 16 vCPUs (AMD EPYC), summing to 4.8 min.", "r²SCAN+rVV10 relaxation, 9 runs (spin-polarised): from 11 s (10 atoms, 80 k-points, 4 steps) to 97 s (20 atoms, 96 k-points, 11 steps) on 16 vCPUs (AMD EPYC), summing to 7.2 min.", "r²SCAN+rVV10 single point with band energies, 3 runs (10 atoms, 144 k-points, spin-polarised): from 11 s (bands at 17 k-points) to 18 s (bands at 159 k-points) on 16 vCPUs (AMD EPYC), summing to 46 s.", "Together these used 3.6 vCPU-hours."]}}